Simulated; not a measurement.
{"formula": "Zn5Ga6", "space_group": "C2/m", "property": "relaxed structure and formation energy", "method": {"name": "r²SCAN", "program": "dft", "known_error": "On alloys and other crystals with few anions or none in our tests, it missed measured formation enthalpies by 0.05 eV per atom and volumes by 1.5% on average. Its competing phases and elements may have used any of our builds. Put on one zero, their energies agreed within 0.13 meV per atom in nine of ten, but about one magnetic run in fifty ended in another state."}, "notes": ["The hull is built from a list of measured and predicted phases of these elements, in the same method. Most of those were relaxed by a learned potential and then loosely by DFT, which in a few left the potential's cell as it was.", "The states at the Fermi level are averaged over about 0.1 eV.", "A label such as Zn1 counts that element's sites, in the structure's order.", "The formation energy is relative to hcp Zn and α-Ga.", "Our list of phases has no other structure of this formula, so none was compared."], "caution": "Some of these results are doubtful; see the notes after them.", "structure": {"cell": {"a": 5.915, "b": 11.151, "c": 5.807, "beta": 91.84}, "sites": [["Zn", "2a", 0, 0, 0], ["Zn", "4g", 0, 0.2324, 0], ["Zn", "4h", 0, 0.2145, 0.5], ["Ga", "4i", 0.2806, 0, 0.6681], ["Ga", "8j", 0.1942, 0.385, 0.7497]], "relaxed_in": "r²SCAN", "before_relaxation": {"source": "a calculated one from the Alexandria database", "space_group": "C2/m", "cell": {"a": 6.238, "b": 10.287, "c": 6.381, "beta": 106.09}, "sites": [["Zn", "2a", 0, 0, 0], ["Zn", "4g", 0, 0.2586, 0], ["Zn", "4h", 0, 0.1332, 0.5], ["Ga", "4i", 0.3315, 0, 0.7938], ["Ga", "8j", 0.1706, 0.364, 0.693]]}}, "values": {"formation_energy_eV_per_atom": 0.087, "energy_above_hull_meV_per_atom": 87, "cohesive_energy_eV_per_atom": 2.13, "band_gap_eV": 0.0, "states_at_fermi_level_per_eV_per_atom": 0.24, "unenhanced_sommerfeld_coefficient_mJ_per_K2_per_mol_of_atoms": 0.57, "density_g_per_cm3": 6.46, "volume_Å3_per_atom": 17.4, "magnetic_order": "none", "dimensions_of_bonding": 3, "is_polar": false, "nearest_neighbours_Å": {"Zn–Ga": 2.54}, "neighbours": {"Zn1": "6 Ga (2 at 2.58 and 4 at 2.62 Å) and 2 Zn at 2.59 Å", "Zn2": "4 Ga (2 at 2.54 and 2 at 2.63 Å) and 5 Zn (1 at 2.59, 2 at 2.91 and 2 at 2.98 Å)", "Zn3": "6 Ga (2 at 2.60, 2 at 2.63 and 2 at 3.05 Å) and 4 Zn (2 at 2.91 and 2 at 3.06 Å)", "Ga1": "3 Zn (1 at 2.58 and 2 at 3.05 Å) and 4 Ga (2 at 2.75 and 2 at 2.79 Å)", "Ga2": "5 Zn at 2.54 to 2.63 Å and 3 Ga (1 at 2.57, 1 at 2.75 and 1 at 2.79 Å)"}, "lowest_mixture_of_other_formulas": [{"formula": "Ga", "share_of_atoms": 0.545}, {"formula": "Zn", "share_of_atoms": 0.455}], "energy_above_that_mixture_meV_per_atom": 87}, "notes_on_the_results": {"notes": ["DFT reaches this structure both by itself and after a learned potential has taken the relaxation's first steps. No distortion of lower symmetry was looked for, except any that an order of spins or orbitals brings, so the crystal may be unstable against one.", "The crystal's relaxation moved far from the starting structure.", "No lower state came from starting with parallel spins."]}, "run_times": {"relaxation_and_ground_state": ["The learned potential PET-MAD, first guess at the structure, which DFT may not use (11 atoms): 14 s on 4 vCPUs (AMD EPYC).", "r²SCAN single point, 4 runs (11 atoms): from 13 s (48 k-points, spin-polarised) to 17 s (60 k-points, spin-polarised) on 4 vCPUs (AMD EPYC), summing to 58 s.", "r²SCAN single point, 6 runs (11 atoms): from 6 s (192 k-points, spin-polarised, light settings) to 11 s (8×8×8 k-mesh) on 16 vCPUs (AMD EPYC), summing to 54 s.", "r²SCAN relaxation, 6 runs (11 atoms): from 9 s (84 k-points, 5 steps) to 48 s (8×8×8 k-mesh, 17 steps) on 16 vCPUs (AMD EPYC), summing to 2.2 min.", "r²SCAN single point with band energies (11 atoms, 256 k-points, bands at 294 k-points): 14 s on 16 vCPUs (AMD EPYC).", "Together these used 58 vCPU-minutes."]}}